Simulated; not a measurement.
{"formula": "Nb3Mo", "space_group": "Fm-3m", "property": "Bader charges", "method": {"name": "r²SCAN, with Bader's analysis of the density", "program": "our DFT code", "known_error": "In our tests on over 100 crystals, our DFT code's and VASP's mean charges of an element differed by 0.01 e in the median, and by about 0.3 e at most, in perchlorates, where our DFT code's match a calculation with all the electrons."}, "notes": ["Sites are numbered by element in the order of the structure's list, and are given only where an element's atoms differ by 0.05 e or more.", "A Bader charge is not an oxidation state: in a salt it's usually smaller, and in an alloy it also counts how the atoms share the space.", "Our own script averages the atoms' charges, and gives any maximum of the density on a bond between two like atoms of a non-metal or metalloid to those atoms.", "Electrons between the atoms, as in an electride, count as an atom's unless the density has a maximum there."], "values": {"mean_charges_e": {"Nb": 0.24, "Mo": -0.73}, "charges_of_unlike_sites_e": {"Nb1": 0.12, "Nb2": 0.3}, "mean_basin_volumes_Å3": {"Nb": 16.6, "Mo": 19.4}}, "structure": {"cell": {"a": 6.514}, "sites": [["Nb", "4a", 0, 0, 0], ["Nb", "8c", 0.25, 0.25, 0.25], ["Mo", "4b", 0.5, 0.5, 0.5]], "relaxed_in": "r²SCAN", "starting_structure": "a calculated one from the Open Quantum Materials Database"}, "ground_state": {"method": "r²SCAN", "program": "our DFT code", "energy_above_hull_meV_per_atom": 21, "magnetic_order": "none"}, "run_times": {"this_property": ["Our DFT code, r²SCAN single point with Bader charges (4 atoms, 15×15×15 k-mesh): 12 s on 4 vCPUs (AMD EPYC)."]}}